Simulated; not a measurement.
{"formula": "BaCo(SeO3)2", "space_group": "Pnma", "property": "magnetic ground state among collinear orders", "method": {"name": "r²SCAN+U (U = 2.3 eV on Co)", "program": "dft", "known_error": "On oxides and halides with a U in our tests, it told rightly whether a magnet has a net moment or is an antiferromagnet in 158 of 184, missed measured ordered moments by 0.3 μB on average, and gave an order to 10 of 11 that really have none. Its competing phases and elements may have used one too. Put on one zero, their energies agreed within 0.13 meV per atom in nine of ten, but about one magnetic run in fifty ended in another state."}, "notes": ["The moments are spins alone, and a site's is that within a sphere whose radius is about 0.4 of its atom's shortest bond.", "In our tests on oxides, the gap in r²SCAN with a U missed measured ones by 0.5 eV on average, and was about as often too wide as too narrow."], "caution": "Some of these results are doubtful; see the notes after them.", "structure": {"cell": {"a": 15.088, "b": 5.497, "c": 7.28}, "sites": [["Ba", "4c", 0.1178, 0.25, 0.0759], ["Co", "4c", 0.3754, 0.25, 0.2066], ["Se", "4c", 0.0149, 0.25, 0.6285], ["Se", "4c", 0.2314, 0.25, 0.5323], ["O", "4c", 0.3429, 0.25, 0.4862], ["O", "4c", 0.4065, 0.25, 0.9281], ["O", "8d", 0.0242, 0.0117, 0.7791], ["O", "8d", 0.2262, 0.0094, 0.6789]], "relaxed_in": "r²SCAN+U (U = 2.3 eV on Co)", "starting_structure": "a calculated one from the Materials Project"}, "values": {"magnetic_order": "antiferromagnetic", "kind_of_order_is_decided_in_this_method": true, "net_moment_μB_per_formula_unit": 0.0, "site_moments_μB": {"Co": [2.62, -2.62]}, "list_of_orders": [{"order": "the ground state's order (spins opposed in none of the Co–Co pairs at 5.50 Å, all at 5.54 Å, all at 5.93 Å and none at 7.28 Å)", "energy_meV_per_magnetic_atom": -5.7}, {"order": "spins opposed in all of the Co–Co pairs at 5.50 Å, half at 5.54 Å, half at 5.93 Å and all at 7.28 Å", "energy_meV_per_magnetic_atom": -5.5}, {"order": "spins opposed in all of the Co–Co pairs at 5.50 Å, half at 5.54 Å, half at 5.93 Å and none at 7.28 Å", "energy_meV_per_magnetic_atom": -5.5}, {"order": "spins opposed in none of the Co–Co pairs at 5.50 Å, all at 5.54 Å, half at 5.93 Å and all at 7.28 Å", "energy_meV_per_magnetic_atom": -4.2}, {"order": "parallel spins", "energy_meV_per_magnetic_atom": 0}]}, "ground_state": {"method": "r²SCAN+U", "program": "dft", "energy_above_hull_meV_per_atom": 0}, "notes_on_the_results": {"notes": ["By their coarse meshes of k-points, the list's energies can be several meV off.", "Spins are parallel out to 5.50 Å, and opposed in all of the Co–Co pairs at 5.55 Å and in all at 5.93 Å. The spins form alternating (100) layers, 3.8 Å apart.", "This is the lowest state found from ten collinear starts. The list's distances and energies, per Co, are from rougher runs with fewer k-points, on the structure relaxed from parallel spins. With the two compared states relaxed and with the full k-points, this state lies 5.7 meV per Co below parallel spins. The list leaves out further states, from −3.0 up.", "The electrons with a U may settle in several states, and this is the lowest that a search found in this cell. The orbitals with a U have less symmetry than the starting structure, and the atoms were free to follow."]}}